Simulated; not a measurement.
{"formula": "Pt5InSb", "space_group": "P4/mmm", "property": "Bader charges", "method": {"name": "r²SCAN, with Bader's analysis of the density", "program": "our DFT code", "known_error": "In our tests on over 100 crystals, our DFT code's and VASP's mean charges of an element differed by 0.01 e in the median, and by about 0.3 e at most, in perchlorates, where our DFT code's match a calculation with all the electrons."}, "notes": ["A Bader charge is not an oxidation state: in a salt it's usually smaller, and in an alloy it also counts how the atoms share the space.", "Our own script averages the atoms' charges, and gives any maximum of the density on a bond between two like atoms of a non-metal or metalloid to those atoms.", "Electrons between the atoms, as in an electride, count as an atom's unless the density has a maximum there.", "The values leave out spin–orbit coupling."], "values": {"mean_charges_e": {"Pt": -0.42, "In": 1.17, "Sb": 0.94}, "mean_basin_volumes_Å3": {"Pt": 18.7, "In": 12.8, "Sb": 16.4}}, "structure": {"cell": {"a": 4.032, "c": 7.534}, "sites": [["Pt", "1a", 0, 0, 0], ["Pt", "4i", 0, 0.5, 0.2654], ["In", "1c", 0.5, 0.5, 0], ["Sb", "1b", 0, 0, 0.5]], "relaxed_in": "r²SCAN", "starting_structure": "a calculated one from the Open Quantum Materials Database"}, "ground_state": {"method": "r²SCAN", "program": "our DFT code", "energy_above_hull_meV_per_atom": 0, "magnetic_order": "none"}, "run_times": {"this_property": ["Our DFT code, r²SCAN single point with Bader charges (7 atoms, 720 k-points): 23 s on 4 vCPUs (AMD EPYC)."]}}